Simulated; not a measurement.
{"formula": "Sn2O3", "space_group": "R-3", "property": "point defect", "of": {"defect": "N on O's site"}, "method": {"name": "r²SCAN+rVV10 supercell at one k-point, searched from several starting structures in PBEsol, relaxed in VASP, given its energies by single points in our DFT code, corrected for its size, and set against HSE06's band edges", "program": "VASP 6.6.1 for the supercells' structures, with our DFT code for their energies, our DFT code for the band edges and the permittivity, and pydefect 0.10.1 for the correction", "known_error": "Twenty-four acceptors' levels were 0.26 eV from measured ones on average, and mostly too deep, and localised holes were up to 0.8 eV too deep; formation energies were 0.5 eV off for Schottky and Frenkel pairs, nearly all in halides, and a like calculation of neutral oxygen vacancies was 0.8 eV off. All those tests but the oxygen vacancies' had VASP's energies for the supercells, and not our DFT code's. The cells weren't relaxed again in our DFT code, which would usually change the energies only slightly."}, "notes": ["Charges from +1 to −1 were calculated, in a supercell of 60 atoms whose images lie 10.6 Å apart. There, at one mean-value k-point, away from Γ, VASP relaxed ten defect structures with PBEsol, and then, with r²SCAN+rVV10, the best at each charge that the defect held. A relaxation stops, often at its first step in the second functional, once it is predicted to gain under 4 meV more in the first or 8 meV in the second, and that gain is counted. One that runs out of steps may have up to 50 meV left. The size correction (after Kumagai and Oba) uses a static permittivity of 7.6 to 10.1 by axis.", "The remaining notes are on the crystal's structure and ground state.", "The gap in r²SCAN+rVV10 is typically 20 to 30% too narrow, by our tests."], "caution": "Some of these results are doubtful; see the notes after them.", "values": {"host_band_gap_eV": 3.21, "stable_charges": null, "transition_levels": [{"charges": "+1/0", "above_valence_band_eV": null, "below_conduction_band_eV": null}, {"charges": "0/-1", "above_valence_band_eV": null, "below_conduction_band_eV": null}], "formation_energy_with_fermi_level_at_valence_band_top_eV": {"+1": null, "0": 2.19, "-1": 3.14}, "formation_energy_with_fermi_level_in_mid_gap_eV": 1.54, "growth_for_these_energies": {"favours_the_defect": "most", "chemical_potentials_from_elements_at_0_K_eV": {"N": -1.03, "O": -2.93}, "in_equilibrium_with": ["the phases into which the crystal would decompose, in its place", "N₂ gas at 1000 K and 1 bar", "elemental Sn", "solid SnO₂ from the Materials Project"]}, "unpaired_electrons": {"+1": null, "0": 1, "-1": 0}}, "structure": {"cell": {"a": 5.314, "c": 20.602}, "sites": [["Sn", "6c", 0, 0, 0.1072], ["Sn", "6c", 0, 0, 0.3331], ["O", "18f", 0.0009, 0.3472, 0.0541]], "relaxed_in": "r²SCAN+rVV10", "starting_structure": "a calculated one from the Open Quantum Materials Database"}, "ground_state": {"method": "r²SCAN+rVV10", "program": "our DFT code", "energy_above_hull_meV_per_atom": 85, "magnetic_order": "none"}, "notes_on_the_results": {"notes": ["Aligned by the mean electrostatic potential, HSE06's valence-band top lies 0.26 eV below r²SCAN+rVV10's, and its conduction-band bottom 0.31 eV above r²SCAN+rVV10's, whose gap is 2.64 eV with the supercell's settings. These values leave out spin–orbit coupling, which hardly changes the ground state's gap. Unless it is said below, a deep level stays put while those edges move, so its depth changes by that edge's shift.", "The formation energies and levels are from single points in our DFT code with r²SCAN+rVV10, at the same k-point, on the structures that VASP relaxed: the perfect cell's and the defect's at charges of +1, 0 and −1, and also as the trapped hole distorts it. The elements' energies are our DFT code's too, as the chemical potentials are. The structures, the spins, the orbitals that decide which states count and the relaxation that follows a capture are VASP's. So are r²SCAN's own gap and band edges above.", "The level (+1/0) isn't settled, since if the localised hole comes out too deep, it comes out too near the valence band. At the level (0/−1) the hole is localised on a single Sn (one with 1 N and 2 O neighbours). Its energy is taken from the orbital that it empties, in the distorted cell with that orbital filled, since r²SCAN would spread it out, and moves with the valence-band top from r²SCAN to HSE06. In our tests holes that spread this far over their neighbours came out 0.2 to 0.3 eV too deep in a cell of the usual size.", "At a charge of −1, it has 3 Sn at 2.05 to 2.09 Å, where O had 3 Sn at 2.06 to 2.14 Å. At a charge of +1, it has 3 Sn at 2.01 to 2.10 Å, where O had 3 Sn at 2.06 to 2.14 Å, and lies 0.4 Å off the site, and one Sn atom has moved 1.4 Å off its site. At a charge of 0 the defect has the localised hole. 42% of its orbital is on one Sn, with 13% on one N and 14% in all on two O nearby. The Sn's bond to N, of 2.09 Å, shortens by 0.06 Å, and its 2 bonds to O, of 2.20 Å, shorten by 0.11 Å. The Sn moves 0.27 Å relative to those neighbours.", "These energies put the crystal 85 meV per atom above its competing phases of other formulas, so it is taken as level with them, which narrows the chemical potentials' range or fixes them.", "The following capture's numbers are only for information, and aren't settled, since the carrier is loosely trapped, and in GaN such a one's emission came out 0.8 eV too low. At a charge of 0 the defect can capture an electron from the conduction-band bottom, which frees 2.26 eV. The atoms then move, by 2.7 amu^½ Å in mass-weighted distance, and give 0.70 eV to phonons, so the emission peaks at 1.56 eV. Of that relaxation, 0.22 eV is the correction for the cell's size, mostly for the ions' polarisation beyond it. The motion and its forces are only those within the cell. By the forces that set off that motion, the phonons' mean energy is 51 meV, and so the Huang–Rhys factor is 14. That makes the band 0.44 eV wide at half its height in the cold, and 0.51 eV at 300 K. The two states' parabolas cross 0.87 eV up, which is the classical barrier to capture without light. Any error in HSE06's gap passes into these energies.", "N₂ and O₂ are taken as no richer than at 1000 K and 1 bar, and all else is at 0 K. With the Fermi level less than 0.07 eV below the conduction-band bottom its energy is below zero, so it would form until it had pushed the Fermi level back. No growth is in equilibrium with so unstable a crystal. Its own atoms' chemical potentials are on average 0.08 eV higher than those that are used, and one element's may be many times that, which would shift the formation energies, but not the levels.", "Only the nearest neighbours are listed, so longer bonds may be left out. HSE06 often makes so wide a gap too narrow, by a few tenths of an eV or, in the widest, by over 2 eV, so levels may lie further from one edge or both than is given, and one just inside the true gap may be missed. The edges' error also passes into the formation energies of charged states, and of those with a shallow or localised carrier.", "With two or more holes, this defect may have a lower structure than the search found, since the atoms around it can then bond or move in more ways than were tried. So the values that this is likeliest to change aren't given, and the others are for the structures that were found.", "The remaining notes are on the crystal's structure and ground state.", "Only estimates put some other structures of this formula higher, so one may still be lower. They rest partly on a stored DFT result in our DFT code's r²SCAN, shifted by a fit to the scale of our DFT code's r²SCAN+rVV10, and partly on a structure that a learned potential relaxed, and DFT didn't."]}, "run_times": {"this_property": ["Our DFT code, r²SCAN single point, 2 runs (10 atoms): 5 s (81 k-points) and 8 s (245 k-points) on 4 vCPUs (Intel Xeon).", "Our DFT code, r²SCAN single point with band energies, 4 runs (10 atoms): from 4 s (128 k-points, bands at 4 k-points) to 9 s (81 k-points, bands at 69 k-points) on 4 vCPUs, summing to 27 s.", "Our DFT code, HSE06 single point with band energies (10 atoms, 81 k-points, bands at 3 k-points): 69 s on 16 vCPUs (AMD EPYC).", "Our DFT code, r²SCAN DFPT Γ-point phonons, permittivity and Born charges with their ground state (10 atoms, 81 k-points, further k-points of its own for the field's response): 35 s on 4 vCPUs (Intel Xeon 6975P-C).", "pydefect, finite-size charge corrections, 24 runs: 2 to 3 s each on 4 vCPUs (AMD EPYC), summing to 62 s.", "Our DFT code, r²SCAN+rVV10 single point, 5 runs (60 atoms, 1 k-point): from 21 s to 39 s (spin-polarised) on 4 vCPUs (Intel Xeon), summing to 2.1 min.", "Our DFT code, r²SCAN+rVV10 single point with band energies, 2 runs (10 atoms, 128 k-points): 9 s (bands at 4 k-points) and 9 s (bands at 16 k-points) on 4 vCPUs (Intel Xeon).", "Its runs, timed or not, include those on the perfect crystal, and any on an element, but not those behind its hull of competing phases."]}}